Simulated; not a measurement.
{"formula": "Cu3VO4", "space_group": "I-42m", "property": "Seebeck coefficient against doping and temperature", "of": {"carriers": "holes"}, "method": {"name": "Boltzmann equation at a constant relaxation time, on HSE06's bands with spin–orbit coupling, as our own script fitted them to its levels and r²SCAN's", "program": "The DFT code and BoltzTraP2 26.3.1", "known_error": "In our tests on 16 doped crystals with gaps under 1 eV in r²SCAN, it missed 66 measured coefficients by 20 μV/K in the median, and nine in ten by under 70."}, "notes": ["BoltzTraP2 interpolated the bands from 90 k-points that symmetry leaves distinct, and misses further points near the edges by about 2 meV.", "Each mass is that of one parabolic band with as many holes and the same conductivity or Seebeck coefficient.", "The values without an axis are for grains of all orientations side by side.", "While one sign of carrier conducts, the coefficient depends on how the relaxation time changes with energy, and not on its length. The second set of values has scattering in proportion to the density of states, which in doped crystals missed measurements by more, nearly always falling short, and sometimes had the wrong sign.", "Doping only moves the Fermi level in the static crystal's bands, which is crude at 10²¹ per cm³. Phonon drag and polarons are left out, and whether the crystal can be so doped or so heated isn't calculated.", "The remaining notes are on the crystal's structure and ground state.", "A real form can lie above another if it is made at high pressure or temperature. DFT can also misrank two forms, as r²SCAN puts rutile above anatase, and hcp Co above bcc.", "r²SCAN binds monovalent Cu in oxides too weakly against divalent Cu and the metal, by about 0.1 eV for each Cu atom in our test against measurement. So it makes Cu₂O unstable against CuO and Cu, though the real one is stable.", "r²SCAN puts Cu's and Ag's filled d levels too high, so such a compound's gap is typically 0.8 to 1.5 eV too narrow, and can close."], "caution": "Some of these results are doubtful; see the notes after them.", "values": {"net_doping_per_cm3": [1e+18, 1e+19, 1e+20, 1e+21], "seebeck_coefficient_microvolt_per_K": {"300 K": [697, 499, 305, 135], "600 K": [795, 597, 399, 208], "900 K": [840, 642, 444, 248]}, "seebeck_coefficient_with_scattering_by_density_of_states_microvolt_per_K": {"300 K": [614, 416, 226, 63], "600 K": [721, 522, 325, 136], "900 K": [775, 581, 383, 189]}, "seebeck_coefficient_by_axis_microvolt_per_K": {"a": {"300 K": [697, 499, 305, 137], "600 K": [798, 600, 402, 211], "900 K": [843, 645, 447, 250]}, "c": {"300 K": [698, 500, 305, 133], "600 K": [790, 591, 394, 201], "900 K": [835, 637, 439, 242]}}, "conductivity_over_relaxation_time_1e18_per_ohm_m_s": {"300 K": [0.012, 0.12, 1.2, 10], "600 K": [0.0077, 0.077, 0.76, 6.8], "900 K": [0.0051, 0.051, 0.5, 4.7]}, "conductivity_over_relaxation_time_by_axis_1e18_per_ohm_m_s": {"a": {"300 K": [0.012, 0.12, 1.2, 10], "600 K": [0.0075, 0.075, 0.74, 6.7], "900 K": [0.005, 0.05, 0.5, 4.7]}, "c": {"300 K": [0.013, 0.13, 1.3, 11], "600 K": [0.008, 0.08, 0.79, 7.0], "900 K": [0.0051, 0.051, 0.51, 4.7]}}, "undoped_seebeck_coefficient_microvolt_per_K": {"900 K": -585}, "undoped_seebeck_coefficient_with_scattering_by_density_of_states_microvolt_per_K": {"900 K": -947}, "undoped_seebeck_coefficient_by_axis_microvolt_per_K": {"a": {"900 K": -623}, "c": {"900 K": -488}}, "undoped_conductivity_over_relaxation_time_1e18_per_ohm_m_s": {"900 K": 0.00016}, "undoped_conductivity_over_relaxation_time_by_axis_1e18_per_ohm_m_s": {"a": {"900 K": 0.00017}, "c": {"900 K": 0.00014}}, "undoped_carriers_of_each_sign_per_cm3": {"900 K": 7100000000000000.0}, "fermi_level_below_the_valence_band_top_eV": {"300 K": [-0.14, -0.08, -0.02, 0.06], "600 K": [-0.36, -0.24, -0.12, 0.01], "900 K": [-0.61, -0.43, -0.25, -0.06]}, "conductivity_mass_in_electron_masses": {"300 K": [2.3, 2.3, 2.3, 2.7], "600 K": [3.7, 3.7, 3.7, 4.1], "900 K": [5.6, 5.6, 5.6, 6.0]}, "seebeck_mass_in_electron_masses": {"300 K": [4.9, 4.9, 4.9, 5.3], "600 K": [5.2, 5.2, 5.2, 5.1], "900 K": [4.9, 4.9, 4.9, 4.8]}, "highest_power_factor_over_relaxation_time_1e10_W_per_m_K2_s": {"300 K": 19, "600 K": 29, "900 K": 29}, "doping_at_that_power_factor_per_cm3": {"300 K": 9e+20, "600 K": 1e+21, "900 K": 1e+21}, "seebeck_coefficient_at_that_power_factor_microvolt_per_K": {"300 K": 145, "600 K": 208, "900 K": 248}, "gap_of_these_bands_eV": 1.79}, "structure": {"cell": {"a": 4.535, "c": 8.928}, "sites": [["Cu", "2a", 0, 0, 0], ["Cu", "4d", 0, 0.5, 0.25], ["V", "2b", 0, 0, 0.5], ["O", "8i", 0.2242, 0.2242, 0.3866]], "relaxed_in": "r²SCAN", "starting_structure": "a calculated one from the Materials Project"}, "ground_state": {"method": "r²SCAN", "program": "dft", "energy_above_hull_meV_per_atom": 53, "magnetic_order": "none"}, "notes_on_the_results": {"notes": ["The bands are r²SCAN's, corrected by a fit to HSE06's own levels at 54 k-points. Near the edges the fit misses a point that is left out of it by about 10 meV, on average.", "The bands have a gap of 1.79 eV, against a gap of 0.42 eV in r²SCAN with spin–orbit coupling.", "Within 0.3 eV of their top, the valence bands have maxima at a point near k = (0.46, 0, 0) (4 valleys), at the zone-boundary point k = (0.5, 0.5, 0.5) (2 valleys, 0.13 eV lower), at the zone-boundary point k = (0, 0, 1) (one valley, 0.18 eV lower), at a point near k = (0.5, 0.23, 0.5) (8 valleys, with one spin, 0.27 eV lower) and further off at other points. Here k is in the reciprocal axes of the conventional cell. Valleys with a barrier of under 15 meV between them count as one. Where the coupling parts the spins, a valley that is named for a point may lie beside it.", "The undoped values hang on the gap, and the coefficient above all on the assumption that electrons and holes have the same relaxation time. At 900 K they hold only for a perfect crystal, since a real one's defects can outnumber so few carriers. At 900 K the coefficient can be tens of μV/K off, since the sums count no state over 18 kT from the Fermi level. At 300 and 600 K the gap is too wide for the sums to give them.", "The highest power factor is sought among the dopings of 10¹⁷ to 10²¹ per cm³ that give the coefficient the carriers' own sign, and leave the Fermi level within 0.5 eV of the gap. At 600 and 900 K it is still rising at one of those limits.", "The remaining notes are on the crystal's structure and ground state.", "Another structure of this formula, one built by analogy with a form of Ag₃VO₄, in space group C2/c, lies 24 meV per atom below the crystal."]}, "run_times": {"this_property": ["r²SCAN+SOC single point with band energies, 2 runs (8 atoms, 200 k-points): 13 s (bands at 50 k-points) and 13 s (bands at 77 k-points) on 16 vCPUs (AMD EPYC).", "r²SCAN+SOC single point with band energies, 3 runs (8 atoms, 200 k-points): from 19 s (bands at 12 k-points) to 23 s (bands at 11 k-points) on 4 vCPUs (AMD EPYC), summing to 62 s.", "Gaussian-process model of a hybrid's correction to the bands, 4 runs: 1 to 3 s each on 4 vCPUs (AMD EPYC), summing to 8 s.", "HSE06+SOC single point with band energies, 3 runs (8 atoms, 75 k-points, light settings): from 61 s (bands at 12 k-points) to 93 s (bands at 18 k-points) on 16 vCPUs (AMD EPYC), summing to 4.0 min.", "BoltzTraP2, band interpolation and Boltzmann transport (8 atoms, 22 bands, 90 irreducible k-points): 19 s on 4 vCPUs (AMD EPYC).", "BoltzTraP2, band interpolation and search for valleys (8 atoms, 22 bands, 90 irreducible k-points): 5 s on 4 vCPUs (AMD EPYC).", "Together these used 76 vCPU-minutes."]}}